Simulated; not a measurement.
{"material": "amorphous B₄₀Mo₃₁W₁₉Ti₁₀", "nominal_atomic_percent": {"B": 40.0, "Mo": 31.0, "Ti": 10.0, "W": 19.0}, "how_its_cells_were_made": "The learned potential PET-MAD-S 1.6 cooled 6 melts of about 100 atoms (starting temperature 4100 to 4500 K) at 110 to 120 K/ps, with its pressure corrected to DFT's, to 45% of their starting temperature, and then to 300 K in a few ps. VASP, in r²SCAN at one k-point, without spin, then relaxed each glass's atoms and volume at 0 K. So fast a quench leaves more disorder than a real glass has, and the composition may really crystallise or unmix.", "cell": "Number 5 of 6. One cell's values scatter about the glass's.", "atoms_in_the_cell": {"B": 40, "Mo": 31, "Ti": 10, "W": 19}, "structure": {"method": "A learned potential's quench, relaxed in r²SCAN by VASP.", "cubic_cell_side_angstrom": 10.666, "positions_angstrom": {"B": [[0.99, 4.47, 1.52], [7.05, 2.96, 6.47], [8.15, 10.6, 8.49], [5.5, 6.09, 6.82], [7.76, 2.72, 0.69], [9.94, 0.52, 0.42], [6.2, 3.91, 3.25], [2.9, 0.93, 8.49], [0.91, 8.86, 3.06], [6.85, 10.52, 7.27], [3.24, 1.76, 3.93], [10.4, 7.51, 9.94], [10.52, 0.92, 3.44], [9.96, 4.51, 5.46], [7.28, 6.26, 7.0], [10.48, 3.96, 8.8], [5.07, 7.61, 2.01], [1.64, 3.98, 8.88], [5.81, 9.08, 7.28], [6.17, 7.63, 6.38], [4.79, 5.08, 10.0], [6.54, 1.29, 6.37], [4.64, 4.53, 3.83], [3.31, 9.13, 4.8], [0.52, 0.65, 5.99], [10.26, 7.68, 6.83], [6.47, 5.16, 10.44], [3.45, 7.68, 8.84], [4.96, 8.71, 0.54], [1.44, 5.84, 4.67], [4.67, 0.95, 9.4], [10.0, 4.57, 1.09], [8.9, 1.16, 4.03], [5.31, 2.72, 6.96], [10.21, 7.71, 3.12], [2.5, 6.27, 5.98], [7.52, 8.11, 5.19], [3.06, 0.87, 2.39], [3.37, 3.42, 4.28], [2.29, 3.83, 7.29]], "Mo": [[8.8, 1.2, 6.51], [10.29, 9.94, 7.5], [10.25, 5.03, 3.34], [5.5, 2.49, 4.82], [1.78, 0.07, 4.22], [7.74, 0.6, 0.26], [1.27, 7.83, 8.44], [3.66, 6.65, 3.91], [4.87, 0.37, 1.02], [1.28, 7.96, 5.31], [0.64, 5.35, 7.07], [5.7, 3.0, 0.08], [9.04, 6.46, 5.49], [7.9, 7.49, 3.13], [1.59, 2.69, 2.73], [4.32, 2.81, 2.32], [6.89, 7.23, 0.51], [6.17, 9.81, 9.47], [8.15, 3.53, 4.48], [4.66, 0.14, 3.82], [10.66, 2.53, 4.92], [5.42, 8.34, 4.29], [2.9, 1.6, 0.17], [9.13, 6.49, 8.52], [7.99, 8.57, 7.3], [9.7, 9.43, 4.9], [0.58, 2.8, 10.65], [9.55, 2.37, 1.93], [1.04, 0.24, 1.61], [5.2, 5.35, 1.78], [8.87, 3.94, 7.24]], "Ti": [[6.73, 1.84, 8.56], [3.44, 6.99, 0.28], [6.94, 1.69, 2.63], [1.55, 6.52, 2.43], [4.66, 0.32, 7.1], [5.74, 7.23, 8.86], [9.39, 1.73, 9.23], [9.25, 9.98, 2.38], [8.98, 9.12, 10.1], [1.05, 8.5, 0.68]], "W": [[8.56, 4.34, 10.02], [3.42, 9.62, 9.66], [4.0, 4.66, 6.02], [0.99, 0.06, 9.55], [7.76, 4.64, 1.88], [2.85, 2.03, 6.05], [0.74, 5.59, 10.14], [7.2, 10.4, 4.73], [2.97, 4.25, 0.42], [2.16, 10.09, 6.92], [6.43, 5.67, 4.77], [6.21, 4.54, 8.21], [3.19, 5.63, 8.47], [9.48, 6.77, 1.09], [3.24, 9.09, 2.25], [6.55, 9.48, 1.95], [0.82, 2.12, 7.73], [3.89, 2.96, 8.61], [3.89, 7.91, 6.72]]}}, "density": {"method": "The volume that VASP's r²SCAN gave after the learned potential's quench.", "known_error": "Against 31 measured amorphous metals it was 3% high on average, and its root-mean-square error in a change was 9%.", "g_per_cm3": 10.1}, "resistivity": {"method": "Calculated by the Kubo–Greenwood formula, in r²SCAN without spin, by our plane-wave PAW DFT code, at 500 eV on a shifted 3×3×3 mesh. The formula's delta function is broadened to a half-width of 0.1 eV at 1/e of its height. The conductivity is averaged over the axes. The structure is VASP's relaxed one, with no thermal motion, so the temperature enters only by the Fermi function. Spin–orbit coupling, localisation beyond the cell, and a real sample's impurities, voids and surfaces are left out.", "known_error": "It narrowly missed our bar on 93 measured amorphous metals with under 40% of Mn, Fe and Co. It was about 10% low on average, and the root-mean-square error of the logarithm was 26% (32% among films), against 53% for one constant. By a split made afterwards, the 71 that are based on transition metals give 21% against 28%, with 83% of clearly different pairs in the right order, where our bar is 85%. All ten that measure over 300 µΩ cm came out at 0.4 to 0.7 of that. Only one of the 93 held nitrogen, and none was a boride or phosphide of an early transition metal.", "cautions": ["Some of these results are doubtful; see the notes after them."], "at_300_k_microohm_cm": 188.0, "at_other_broadenings_microohm_cm": {"0.05 eV": 205.0, "0.2 eV": 175.0, "0.4 eV": 163.0}, "notes_on_the_results": {"cautions": ["In this cell, the program found no broadening at which the conductivity is level at 300 K.", "Among the checked alloys that were calculated at 100 to 200 µΩ cm, one constant did as well as this method (22%), so a small difference from another such alloy may not be real."]}}, "density_of_states": {"method": "Our sums over the same levels, in r²SCAN without spin, by our plane-wave PAW DFT code, each broadened by exp(−x²/s²) with s = 0.15 eV, and counting both spins.", "known_error": "It wasn't checked against measurements. A measured Sommerfeld coefficient is larger than the bare one, by the electrons' coupling to vibrations and spins.", "at_the_fermi_level_per_ev_and_atom": 0.45}, "run_times": ["r²SCAN ground state and Kubo–Greenwood sums in our DFT code (100 atoms): 136 s on 16 vCPUs (AMD EPYC)."]}